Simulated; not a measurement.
{"property": "core-level binding energies and their shifts (XPS)", "surface": "hydroxylated wurtzite ZnO(0001), with 5.6 bridging OH per nm²", "species": "BCl3 (boron trichloride), adsorbed whole. Its B is bonded to 1 O of the surface; 2 of its Cl are each bonded to 1 Zn of the surface. Within the slab 4 Zn–O and 1 O–H bonds opened and 1 O–H bond formed.", "structure_from": "r²SCAN+rVV10 in our DFT code relaxed it, after a search with a learned potential. It's the lowest structure found in which the adsorbate stays whole, but the search also met a lower product of a reaction. In that functional it lies at -2.83 eV from the clean slab and the free adsorbate.", "series": ["Core levels after adsorption of chlorinating gases on hydroxylated wurtzite ZnO(0001), with 5.6 bridging OH per nm², changing the gas", "Core levels after adsorption of the compounds MCl3 on hydroxylated wurtzite ZnO(0001), with 5.6 bridging OH per nm², changing the central atom M", "Core levels after adsorption of BCl3 on hydroxylated (0001) faces of semiconductors, changing the compound", "Core levels after adsorption of BCl3 on hydroxylated crystalline oxides, changing the oxide"], "slab": "The slab was cut from the bulk crystal, with 4 bilayers, of which the lowest 2 are held. It has one OH for every two top Zn, at places that were sought with the learned potential PET-MAD and ranked in r²SCAN+rVV10. Its back has H on half of the O, which fills its bands. Here its cell has 12 H, 54 O, 48 Zn, B and 3 Cl in all, on 1.08 nm², which makes 0.92 of the added species per nm². The slab is undoped, so the field of the crystal's spontaneous polarisation isn't screened by carriers.", "definition": "A binding energy is the energy that takes one electron out of that atom's core shell, with the other electrons relaxed and the nuclei held, as in the main line of an X-ray photoelectron spectrum (XPS). It counts from the clean face's vacuum level, with the substrate's own lines held where they are on the clean face, as spectra are aligned in practice. A measured spectrum counts from the sample's Fermi level, and so lies several eV lower, so it's the distances between the lines here, the substrate's included, that compare with one. A shift is this line less the other, so that a positive one is a higher binding energy. Its initial-state part is the change in the depth of the shell's Kohn–Sham level without a hole, and its final-state part is the rest, which is negative where the hole is better screened. Satellites, multiplets and vibrations are left out.", "method": "Plane-wave PAW DFT in VASP 6.6.1, in r²SCAN, HSE06 and PBEsol, all on that one structure, with a cutoff of 450 eV, real-space projectors, Gaussian smearing of 0.05 eV, the Γ point, and the Coulomb kernel cut off across the vacuum. The PAW files are H, O, Zn, B and Cl_GW. Each energy is the difference of two self-consistent total energies, with and without the hole (ΔSCF). The hole is spherical and has no spin, and the rest of the core is frozen. The runs have no spin. The electron leaves the slab. Our own classical correction turns the thin slab, with a hole in every cell, into a thick solid with one hole. It treats the hole as a charge in a layered dielectric (after Komsa and Pasquarello, Phys. Rev. Lett. 110, 095505, 2013), whose permittivity is the slab's own answer to a field in r²SCAN. With a hole the bands' fillings are held, with few or no empty bands, so VASP's warnings of too few bands and of their order are expected. The energy is minimised until a step gains under 3 meV, or for at most 16 steps (twice, if those still gain over 30), in PBEsol from the ground state's orbitals, and then in each other functional from the last one's. That aims at the state which grows out of the ground state, though where the hole pulls an empty level down, electrons can drift into it. Charges are Bader's, from critic2, and count the hole's own. They're only a rough guide to a shift, since a hole makes its atom's basin swell, and the border between two atoms of one element moves easily. So a species' gain of Bader electrons overstates what the hole draws from the slab, most of all where its atom is bonded to the surface. A bond here is a distance within about 0.4 Å of the sum of two covalent radii.", "scale": "The calculation gives only differences, so each functional is made to match one measured line of each element, which no shift depends on: B 1s at 199.98 eV in BCl3 gas (as given by Beach, 1985); Cl 2p3/2 at 207.39 eV in HCl gas (as given by Beach, 1985); Zn 2p3/2 at 1021.8 eV from the Fermi level in zinc (as given by the X-Ray Data Booklet), with HSE06 made to match r²SCAN on ZnMe2 gas instead; O 1s at 539.9 eV in H2O gas (as given by Ozaki et al., 2016). ", "known_errors": "Our lab check was on OH, water and small molecules on oxides, half of them on TiO₂. r²SCAN missed 14 measured shifts between two lines of one element in one sample by 0.30 eV on average, or 11% of their mean size (HSE06 by 0.31 eV and PBEsol by 0.29 eV), and by 1.1 at most, and had the right sign in 14 of the 14 of 0.2 eV or more. It missed 4 distances between lines of unlike elements by 0.34 eV on average, or 0.16% (HSE06 by 0.26 eV and PBEsol by 0.53 eV), and by 0.5 at most. That met our own marks. It had no case like this one, with such a species on this sort of substrate, so these values' errors may be larger. The scale of Zn is set in a metallic crystal, and carries over to other materials less well. On such scales r²SCAN's binding energies of gases were off from measurements by -0.1 to +0.1 eV for Sn, -1.2 to -0.3 eV for Ti, -1.1 to -0.3 eV for Cr, +0.3 to +0.4 eV for Fe and +0.2 to +0.9 eV for Co (at most 0.3%), and no other element was tested. A distance between such a line and another element's has that error too, and shifts between like compounds should be surer. On the molecules by which we chose the PAW files, r²SCAN's shifts differed on average from those of all-electron PySCF, whose whole core relaxes, by 0.10 eV for B (3%; 5 molecules; 0.12 eV in the final-state part alone), 0.09 eV for Cl (3%; 7 molecules; 0.03 eV in the final-state part alone), 0.14 eV for Zn (6%; 3 molecules; 0.29 eV in the final-state part alone) and 0.03 eV for O (2%; 8 molecules; 0.05 eV in the final-state part alone). In tests on a few insulators and semiconductors, a line moved by 0.03 eV on average and 0.16 at most with the holes twice as far apart, at the same coverage (21 holes, in PBEsol); by 0.03 eV on average and 0.10 at most with a thicker slab (9 holes, in PBEsol); by 0.01 eV on average and 0.08 at most with a finer k-mesh (15 holes, in PBEsol); by 0.03 eV on average and 0.13 at most with a cutoff of 600 eV and exact projectors (9 holes, in r²SCAN). Between our thin slabs of one compound, the distance of the substrate's own lines from each other varies by up to about 0.4 eV (0.7 in SrTiO₃). No shift of a surface species from a free molecule was checked against measurements, and such a one also has the error of the face's vacuum level. The lines are for this coverage, and include the field of the species in the other cells. In three PBEsol tests outside metals, a quarter of the coverage moved a line by 0.14 to 0.37 eV, or 14 to 27% of the species' change to the vacuum level. A line also depends on its structure: bonds 0.02 Å shorter moved one molecule's Hf 4f by 0.22 eV.", "not_calculated": "The lines of 2 further sorts of atom in or beside the species.", "substrate": {"about": "Its own lines are of a hole on one atom near the clean slab's middle, which is only 5 Å under its outermost atoms, moved by their initial-state shifts to the mean of that element's atoms there.", "doubt": "This polar slab has a field of its own, which tilted the inner levels by about 0.14 eV a bilayer in a PBEsol test of one ending. That lowers the top's lines against the substrate's own by roughly 0.2 eV, which isn't taken out, and can be most of a shift.", "binding_energy_eV": {"Zn 2p3/2": {"r²SCAN": 1024.07, "HSE06": 1024.06, "PBEsol": 1024.09}, "O 1s": {"r²SCAN": 533.28, "HSE06": 533.11, "PBEsol": 533.52}}, "standard_deviation_of_those_atoms'_levels_in_r²SCAN_eV": {"Zn": 0.13, "O": 0.07}, "electronic_permittivity_in_the_slab's_middle_in_r²SCAN": 4.5, "change_of_the_vacuum_level_from_the_clean_face's_in_r²SCAN_eV": 2.03}, "lines": [{"line": "B 1s", "atom": "B1", "which_is": "B in BCl3, bonded to 3 Cl, and to O of the surface", "atoms_like_it_with_itself": 1, "bond_lengths_ang": {"Cl": [1.82, 1.99, 2.05], "surface O": [1.35]}, "height_over_the_clean_face's_outermost_heavy_atom_ang": 1.4, "binding_energy_eV": {"r²SCAN": 195.39, "HSE06": 195.33, "PBEsol": 195.42}, "shifts": [{"from": "free BCl3's B bonded to 3 Cl", "eV": {"r²SCAN": -4.6, "HSE06": -4.65, "PBEsol": -4.56}, "initial-state_part_in_r²SCAN_eV": -3.24, "final-state_part_in_r²SCAN_eV": -1.36}], "in_r²SCAN": {"bader_charge_without_and_with_the_hole_e": [2.11, 1.14], "species'_gain_of_bader_electrons_with_the_hole": 0.53, "correction_for_the_hole's_images_already_included_eV": 3.28}}, {"line": "Cl 2p3/2", "atom": "Cl2", "which_is": "Cl in BCl3, bonded to B, and to Zn of the surface", "atoms_like_it_with_itself": 2, "bond_lengths_ang": {"B": [2.05], "surface Zn": [2.61]}, "height_over_the_clean_face's_outermost_heavy_atom_ang": 1.1, "binding_energy_eV": {"r²SCAN": 201.7, "HSE06": 201.65, "PBEsol": 201.74}, "shifts": [{"from": "free BCl3's Cl bonded to B", "eV": {"r²SCAN": -5.17, "HSE06": -5.24, "PBEsol": -5.13}, "initial-state_part_in_r²SCAN_eV": -3.27, "final-state_part_in_r²SCAN_eV": -1.9}], "in_r²SCAN": {"bader_charge_without_and_with_the_hole_e": [-0.69, 0.01], "species'_gain_of_bader_electrons_with_the_hole": 0.2, "range_of_the_like_atoms'_initial-state_shifts_from_this_one_eV": [0.0, 0.27], "correction_for_the_hole's_images_already_included_eV": 3.21}}, {"line": "Cl 2p3/2", "atom": "Cl3", "which_is": "Cl in BCl3, bonded to B", "atoms_like_it_with_itself": 1, "bond_lengths_ang": {"B": [1.82]}, "height_over_the_clean_face's_outermost_heavy_atom_ang": 3.2, "binding_energy_eV": {"r²SCAN": 202.1, "HSE06": 202.07, "PBEsol": 202.14}, "shifts": [{"from": "free BCl3's Cl bonded to B", "eV": {"r²SCAN": -4.77, "HSE06": -4.82, "PBEsol": -4.73}, "initial-state_part_in_r²SCAN_eV": -3.48, "final-state_part_in_r²SCAN_eV": -1.29}], "in_r²SCAN": {"bader_charge_without_and_with_the_hole_e": [-0.74, 0.04], "species'_gain_of_bader_electrons_with_the_hole": 0.18, "correction_for_the_hole's_images_already_included_eV": 3.51}}, {"line": "Zn 2p3/2", "atom": "Zn4", "which_is": "surface Zn bonded to 4 O, and to Cl of the species", "atoms_like_it_with_itself": 1, "bond_lengths_ang": {"O": [2.05, 2.06, 2.08, 2.15], "species Cl": [2.61]}, "height_over_the_clean_face's_outermost_heavy_atom_ang": -1.0, "binding_energy_eV": {"r²SCAN": 1024.13, "HSE06": 1024.14, "PBEsol": 1024.05}, "shifts": [{"from": "the substrate's own line", "eV": {"r²SCAN": 0.06, "HSE06": 0.08, "PBEsol": -0.04}, "initial-state_part_in_r²SCAN_eV": -0.34, "final-state_part_in_r²SCAN_eV": 0.4}], "in_r²SCAN": {"bader_charge_without_and_with_the_hole_e": [1.35, 1.92], "correction_for_the_hole's_images_already_included_eV": 2.94}}, {"line": "O 1s", "atom": "O5", "which_is": "surface O bonded to Zn, and to B of the species", "atoms_like_it_with_itself": 1, "bond_lengths_ang": {"Zn": [1.97], "species B": [1.35]}, "hydrogen_bonds": ["accepted from O, 1.43 Å from the H"], "height_over_the_clean_face's_outermost_heavy_atom_ang": 0.5, "binding_energy_eV": {"r²SCAN": 533.65, "HSE06": 533.54, "PBEsol": 533.79}, "shifts": [{"from": "the substrate's own line", "eV": {"r²SCAN": 0.38, "HSE06": 0.42, "PBEsol": 0.26}, "initial-state_part_in_r²SCAN_eV": -0.6, "final-state_part_in_r²SCAN_eV": 0.98}], "in_r²SCAN": {"bader_charge_without_and_with_the_hole_e": [-1.49, -0.89], "correction_for_the_hole's_images_already_included_eV": 3.16}}, {"line": "O 1s", "atom": "O6", "which_is": "surface O bonded to 2 H and Zn", "atoms_like_it_with_itself": 1, "bond_lengths_ang": {"H": [0.96, 1.05], "Zn": [2.01]}, "hydrogen_bonds": ["donated to O, 1.43 Å from the H"], "height_over_the_clean_face's_outermost_heavy_atom_ang": 0.6, "binding_energy_eV": {"r²SCAN": 536.17, "HSE06": 536.13, "PBEsol": 536.11}, "shifts": [{"from": "the substrate's own line", "eV": {"r²SCAN": 2.89, "HSE06": 3.01, "PBEsol": 2.59}, "initial-state_part_in_r²SCAN_eV": 1.0, "final-state_part_in_r²SCAN_eV": 1.89}], "in_r²SCAN": {"bader_charge_without_and_with_the_hole_e": [-1.28, -0.8], "correction_for_the_hole's_images_already_included_eV": 3.13}}, {"line": "Zn 2p3/2", "atom": "Zn7", "which_is": "surface Zn bonded to 5 O, and to Cl of the species", "atoms_like_it_with_itself": 1, "bond_lengths_ang": {"O": [2.07, 2.08, 2.11, 2.17, 2.21], "species Cl": [2.61]}, "height_over_the_clean_face's_outermost_heavy_atom_ang": -1.0, "binding_energy_eV": {"r²SCAN": 1024.07, "HSE06": 1024.08, "PBEsol": 1023.99}, "shifts": [{"from": "the substrate's own line", "eV": {"r²SCAN": 0.0, "HSE06": 0.02, "PBEsol": -0.1}, "initial-state_part_in_r²SCAN_eV": -0.43, "final-state_part_in_r²SCAN_eV": 0.43}], "in_r²SCAN": {"bader_charge_without_and_with_the_hole_e": [1.35, 1.93], "correction_for_the_hole's_images_already_included_eV": 2.94}}], "agreement_of_the_functionals": {"shifts_whose_sign_they_agree_on": 5, "shifts_whose_sign_they_disagree_on": 0, "other_shifts_within_0.1_eV_of_zero_in_one_or_more": 2, "their_mean_span": "0.16 eV, or 6% of the shifts' mean size"}, "clean_face's_top_atoms'_binding_energies_in_r²SCAN_eV": ["O bonded to H and 3 Zn, 0.0 Å deep: 534.63", "Zn bonded to 5 O, 1.1 Å deep: 1024.53", "Zn bonded to 4 O, 1.4 Å deep: 1024.38", "O bonded to 4 Zn, 1.7 Å deep: 533.29", "O bonded to 4 Zn, 2.1 Å deep: 533.06"], "structure": {"about": "In Å, with z along the outward normal. The atoms with lines are numbered, and the rest of the species and the slab's nearest atoms follow.", "cell_ang": [[11.174, 0.0, 0.0], [-5.587, 9.677, 0.0], [0.0, 0.0, 24.0]], "atoms": ["B1 0.00 0.00 0.00", "Cl2 -1.19 -1.64 -0.29", "Cl3 0.48 -0.03 1.76", "Zn4 -2.66 1.49 -2.43", "O5 0.97 -0.01 -0.93", "O6 2.68 -1.78 -0.78", "Zn7 -2.74 -1.65 -2.39", "Cl -1.19 1.57 -0.28", "H 3.33 -1.61 -0.09", "H 1.94 -1.03 -0.71", "Zn 0.23 -0.07 -2.75", "Zn 3.08 -1.69 -2.74", "O -4.42 1.63 -3.47", "O -1.65 -0.11 -3.24", "O -1.55 3.06 -3.23", "O -4.52 -1.67 -3.46", "O -1.72 -3.27 -3.25", "O -3.80 -0.02 -1.42", "O -3.73 -3.36 -1.42", "O -3.66 3.37 -1.44", "H -3.78 0.00 -0.45", "H -3.79 -3.37 -0.46", "H -3.69 3.44 -0.48", "O 1.18 1.46 -3.51", "O 1.23 -1.67 -3.39", "H 1.83 2.84 -0.54", "Zn -5.26 0.01 -2.78", "Zn -5.25 -3.33 -2.79", "Zn -5.21 3.25 -2.77", "Zn -2.61 4.63 -2.71", "O 3.99 -3.39 -3.16", "Zn 2.95 1.71 -2.70"]}, "run_times": ["the ground state of a slab in VASP, in PBEsol and then r²SCAN and then HSE06, with its answer to a field (118 atoms): 1,870 s on 16 vCPUs (AMD EPYC).", "a core hole of a slab in VASP, in PBEsol and then r²SCAN and then HSE06, 7 runs (118 atoms): 1,087 to 2,542 s each on 16 vCPUs (AMD EPYC, Intel Xeon)."]}